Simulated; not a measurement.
{"material": "amorphous SiO₂/largely crystalline HfO₂ with an oxide layer of 50% Ga and 50% Tc", "family": "dipole layers between amorphous silica and largely crystalline hafnia", "design": {"dopant": "Ga", "codopant": "Tc", "share": 50}, "added_cations_1e14_per_cm2": {"Ga": 3.63, "Tc": 3.63}, "method": "Learned potentials made this structure. NEP89 quenched the two films, and PET-MAD relaxed them, and then, with every mass set to 25 u, melted the middle of the stack at 5000 K, held it at 3200 K for 4.5 ps, cooled it to 1400 K in 9 ps and then to 100 K, and relaxed it. r²SCAN at 500 eV (PAW, Γ point, dipole correction) then relaxed it for up to 12 steps, towards 0.12 eV/Å. Atoms tagged 0 stayed where the potentials put them, and those tagged 2 moved as one body. The undoped stacks' and crystalline oxides' values were calculated beforehand in the DFT code, with the same PAW files. A threshold shift is the vacuum step of a blank, which is the same stack with a layer of HfO₂, less this stack's. In trials with Tc alone, no chain of bonds joined the silica to the hafnia in 8 of 11 cells. The shift of such a cell is that of two separate faces with the oxide between them, and not of a bonded gate stack.", "check_against_measurements": "This method missed its check: for six elements, differences between mean shifts were 0.32 V off, where 0.25 was allowed and predicting no change gives 0.44. That supports a large change's direction, and not its size. The other quantities are unchecked. No measured shift was compared for Ga. No measured shift was compared for Tc.", "limits": "There is no silicon channel, gate metal or fixed charge, and the layer was put at the interface by hand. The potentials have no explicit long-range electrostatics. PET-MAD's energies favour large dipoles more than r²SCAN's do, so it probably exaggerates differences between layers. The slab's free faces can set its gap. The melt's height is fixed by an assumed volume for each oxide, which the added thickness mostly repeats.", "note": "This is one small glass. Its step scatters from glass to glass by 0.6 to 1.2 V, depending on the layer, so only the mean of many is a prediction. A state's shares are as the DFT code divides it among the atoms, and another division would give other shares.", "zero_of_the_shifts": "The blank only adds HfO₂ to HfO₂, which should shift nothing, yet its vacuum step lies 0.26 ± 0.05 V from that of the stack with no layer, for an unknown cause. So the zero of these shifts is unsure by about that much, and those from the blank were mostly more negative than the measured ones. This layer's mean shift is negative from the blank and positive from the stack with no layer, so the calculation doesn't show which way it moves a threshold.", "threshold_shift_of_all_cells_V": {"mean": -0.066, "standard_error": 0.079, "cells": 108, "mean_from_the_stack_with_no_layer": 0.228}, "left_out_of_the_mean_because": "the gap was under 0.2 eV", "r2SCAN": {"vacuum_step_hafnia_less_silica_eV": -1.51, "slab_gap_eV": 0.05, "highest_filled_state_shares": {"O": 0.93, "Si": 0.01, "Hf": 0.0, "Tc": 0.02, "Ga": 0.03}, "lowest_empty_state_shares": {"O": 0.47, "Si": 0.0, "Hf": 0.04, "Tc": 0.5, "Ga": 0.0}, "threshold_shift_V": 1.056, "largest_force_left_eV_per_angstrom": 0.112, "dopants": {"Ga": {"effective_coordination_number": 4.54, "oxygen_bond_angstrom": 1.912, "share_of_its_oxygens_on_Si": 0.38, "share_of_its_oxygens_on_Hf": 0.5}, "Tc": {"effective_coordination_number": 4.04, "oxygen_bond_angstrom": 1.73, "share_of_its_oxygens_on_Si": 0.06, "share_of_its_oxygens_on_Hf": 0.53}}, "Si_O_Si_bridges": 44, "oxygens_on_one_Si": 8, "O_O_bonds": 0}, "structure_from_the_learned_potentials": {"cell_angstrom": [10.5, 10.5, 31.0], "elements": "O O Si Si Si O O O Si O O Si O O Si O Si O Si Si O O O O O Si O Si O O O O Si O Si Si O O Si O O O O Si O O O O O O Si O O Si O O O O O O Si O Si O Si Si O O O Si Si O O O O O O O Hf O O Hf O Hf O Hf Hf O Hf O Hf Hf O O Hf O O O Hf O O O O O O Hf O O Hf O O Hf O O Hf O Hf O Hf O Hf Hf Hf O Hf O Hf O O O Hf O O O O O O O O O Hf O O Hf O O O O O O Tc O O O Ga O O O O Ga O Tc O O Ga Tc O Tc O Ga O O", "tags": "1110001110011001101110100001111000000010001001111010111100111110101110002211112111212211122112112221222112211121111121111221221112121211221111121111111111111111111111111111", "positions_angstrom": [[5.318, 9.252, 10.993], [9.145, 2.001, 12.774], [0.83, 6.524, 11.361], [5.177, 0.056, 7.079], [10.236, 8.836, 7.465], [8.065, 0.122, 8.778], [3.235, 4.447, 14.26], [1.831, 10.103, 10.445], [6.583, 9.66, 14.695], [1.141, 4.42, 7.859], [4.697, 5.555, 5.898], [2.26, 4.032, 13.012], [7.162, 8.141, 14.674], [2.021, 5.082, 5.494], [1.091, 3.98, 6.292], [1.208, 8.026, 11.86], [4.591, 9.0, 12.432], [6.965, 6.523, 7.042], [9.235, 10.231, 9.822], [4.808, 4.573, 9.661], [1.183, 6.296, 9.765], [5.476, 10.496, 8.642], [8.125, 6.976, 9.397], [4.266, 1.364, 6.68], [8.49, 2.088, 7.049], [3.159, 6.142, 6.024], [2.283, 10.496, 5.708], [5.559, 0.231, 10.328], [1.515, 5.308, 12.242], [10.254, 1.032, 9.93], [5.502, 5.5, 10.766], [9.384, 10.019, 6.669], [2.674, 8.983, 6.222], [4.204, 9.258, 6.8], [2.622, 1.268, 6.692], [8.585, 3.684, 6.706], [8.774, 4.814, 7.886], [2.877, 6.382, 7.612], [1.393, 0.961, 9.7], [6.706, 0.15, 6.473], [2.934, 7.616, 5.34], [1.292, 8.655, 7.054], [9.219, 1.362, 17.782], [8.154, 0.487, 7.2], [1.854, 2.555, 6.114], [8.733, 9.178, 10.977], [3.226, 4.846, 9.585], [5.3, 9.671, 13.699], [2.035, 2.288, 10.37], [9.471, 7.399, 7.272], [3.598, 2.381, 10.843], [7.084, 4.106, 6.115], [7.202, 7.254, 11.792], [0.069, 1.61, 13.356], [6.797, 0.963, 11.096], [4.619, 7.364, 12.48], [10.009, 3.853, 5.859], [5.543, 4.683, 8.262], [0.727, 0.204, 12.764], [9.702, 6.594, 11.443], [8.496, 7.535, 10.884], [4.82, 3.007, 9.973], [1.651, 9.586, 11.966], [2.164, 1.002, 8.252], [5.856, 6.424, 12.03], [2.068, 5.464, 8.675], [5.58, 5.272, 15.807], [4.164, 0.893, 10.917], [3.451, 3.356, 12.109], [8.352, 6.4, 7.904], [6.032, 5.204, 6.788], [10.206, 9.215, 9.046], [9.359, 3.278, 24.015], [1.853, 10.138, 23.396], [7.4, 6.778, 23.194], [7.047, 2.552, 18.996], [9.997, 1.628, 21.893], [5.12, 0.767, 18.818], [3.296, 8.538, 23.845], [2.319, 9.944, 20.294], [0.016, 8.44, 21.587], [8.791, 8.332, 20.276], [9.938, 8.622, 25.66], [5.917, 3.646, 22.916], [1.884, 1.543, 25.321], [3.065, 1.502, 23.658], [5.954, 9.276, 18.016], [5.054, 5.712, 22.83], [4.792, 6.292, 17.45], [4.113, 3.32, 23.811], [8.67, 1.359, 23.81], [8.607, 1.356, 20.033], [2.031, 9.444, 15.405], [6.794, 4.694, 24.556], [6.017, 10.44, 22.666], [9.805, 9.483, 16.544], [9.75, 6.972, 23.774], [7.196, 7.685, 25.586], [5.921, 6.558, 24.634], [10.081, 6.73, 19.645], [9.864, 10.113, 23.52], [1.489, 3.494, 23.522], [1.965, 8.59, 25.475], [6.769, 2.035, 23.668], [2.929, 7.992, 21.963], [0.61, 6.864, 25.235], [1.707, 6.754, 23.536], [9.188, 3.321, 20.182], [5.979, 7.316, 21.656], [2.566, 4.967, 21.798], [1.876, 4.969, 25.544], [3.654, 4.836, 20.076], [1.256, 7.019, 14.465], [6.112, 10.004, 16.231], [7.409, 4.508, 20.15], [6.4, 7.404, 17.44], [8.704, 5.182, 23.776], [0.056, 4.671, 16.935], [0.574, 3.439, 21.493], [1.167, 7.403, 17.187], [1.03, 6.748, 21.606], [3.007, 5.115, 23.836], [0.496, 3.326, 25.216], [7.582, 8.807, 21.871], [8.366, 8.481, 24.181], [9.88, 1.361, 25.503], [0.69, 10.397, 21.618], [9.86, 10.267, 20.061], [7.388, 0.94, 21.454], [7.363, 10.275, 24.179], [3.755, 0.825, 20.397], [9.9, 5.152, 25.556], [2.122, 6.865, 19.908], [5.38, 8.33, 23.398], [7.711, 4.335, 22.112], [5.003, 9.444, 20.941], [3.926, 6.705, 24.896], [4.292, 10.462, 24.083], [6.153, 5.524, 13.362], [4.675, 1.432, 22.028], [1.011, 5.806, 18.564], [2.102, 1.667, 21.636], [8.068, 4.971, 18.043], [0.672, 10.211, 25.109], [5.204, 2.515, 16.695], [7.615, 0.234, 14.13], [3.69, 7.197, 15.853], [8.47, 5.85, 15.385], [6.08, 2.717, 13.656], [1.127, 2.876, 13.322], [2.046, 7.796, 15.716], [1.292, 0.601, 17.454], [8.339, 3.172, 15.943], [5.472, 4.542, 18.528], [3.45, 8.272, 20.125], [4.141, 8.369, 18.362], [5.516, 3.971, 20.904], [3.724, 2.733, 19.35], [10.291, 5.146, 22.118], [5.077, 4.098, 14.179], [3.084, 9.512, 12.667], [10.306, 0.574, 16.676], [7.464, 6.57, 20.389], [10.441, 1.345, 15.049], [6.673, 6.481, 14.931], [8.848, 4.632, 16.558], [4.708, 6.6, 20.192], [5.336, 2.626, 18.335], [1.331, 4.201, 19.773], [7.292, 1.549, 12.872], [3.046, 5.393, 18.14], [7.632, 9.455, 19.089]]}, "structure_after_r2SCAN": {"cell_angstrom": [10.5, 10.5, 31.0], "elements": "O O Si Si Si O O O Si O O Si O O Si O Si O Si Si O O O O O Si O Si O O O O Si O Si Si O O Si O O O O Si O O O O O O Si O O Si O O O O O O Si O Si O Si Si O O O Si Si O O O O O O O Hf O O Hf O Hf O Hf Hf O Hf O Hf Hf O O Hf O O O Hf O O O O O O Hf O O Hf O O Hf O O Hf O Hf O Hf O Hf Hf Hf O Hf O Hf O O O Hf O O O O O O O O O Hf O O Hf O O O O O O Tc O O O Ga O O O O Ga O Tc O O Ga Tc O Tc O Ga O O", "tags": "1110001110011001101110100001111000000010001001111010111100111110101110002211112111212211122112112221222112211121111121111221221112121211221111121111111111111111111111111111", "positions_angstrom": [[5.332, 9.113, 10.888], [9.143, 1.764, 12.754], [0.801, 6.401, 11.329], [5.177, 0.056, 7.079], [10.236, 8.836, 7.465], [8.065, 0.122, 8.778], [3.167, 4.188, 14.197], [1.867, 9.957, 10.36], [6.698, 9.232, 14.55], [1.141, 4.42, 7.859], [4.697, 5.555, 5.898], [2.237, 3.858, 12.898], [7.328, 7.74, 14.514], [2.021, 5.082, 5.494], [1.091, 3.98, 6.292], [1.248, 7.868, 11.869], [4.609, 8.757, 12.297], [6.965, 6.523, 7.042], [9.197, 10.175, 9.839], [4.778, 4.446, 9.617], [1.138, 6.268, 9.734], [5.476, 10.496, 8.642], [8.11, 6.944, 9.398], [4.266, 1.364, 6.68], [8.49, 2.088, 7.049], [3.159, 6.142, 6.024], [2.283, 10.496, 5.708], [5.569, 0.12, 10.303], [1.476, 5.119, 12.132], [10.252, 0.946, 10.007], [5.584, 5.152, 10.808], [9.384, 10.019, 6.669], [2.674, 8.983, 6.222], [4.204, 9.258, 6.8], [2.622, 1.268, 6.692], [8.585, 3.684, 6.706], [8.774, 4.814, 7.886], [2.877, 6.382, 7.612], [1.376, 0.845, 9.687], [6.706, 0.15, 6.473], [2.934, 7.616, 5.34], [1.292, 8.655, 7.054], [9.151, 0.583, 17.532], [8.154, 0.487, 7.2], [1.854, 2.555, 6.114], [8.695, 9.085, 10.97], [3.227, 4.869, 9.611], [5.384, 9.255, 13.606], [2.014, 2.13, 10.436], [9.471, 7.399, 7.272], [3.595, 2.242, 10.783], [7.084, 4.106, 6.115], [7.162, 7.075, 11.775], [0.106, 1.398, 13.232], [6.839, 0.797, 11.069], [4.54, 7.129, 12.239], [10.009, 3.853, 5.859], [5.543, 4.683, 8.262], [0.765, 0.002, 12.679], [9.681, 6.512, 11.457], [8.462, 7.439, 10.896], [4.68, 2.852, 9.752], [1.71, 9.418, 11.876], [2.164, 1.002, 8.252], [5.842, 6.196, 11.994], [2.068, 5.464, 8.675], [5.58, 4.632, 15.699], [4.221, 0.795, 10.965], [3.507, 3.268, 12.023], [8.352, 6.4, 7.904], [6.032, 5.204, 6.788], [10.206, 9.215, 9.046], [9.33, 2.313, 23.706], [1.824, 9.174, 23.087], [7.362, 5.82, 22.876], [7.013, 1.646, 18.688], [9.972, 0.677, 21.57], [5.059, -0.1, 18.54], [3.266, 7.574, 23.536], [2.267, 9.002, 19.999], [-0.019, 7.48, 21.294], [8.76, 7.389, 20.002], [9.908, 7.658, 25.35], [5.876, 2.664, 22.582], [1.854, 0.579, 25.012], [3.035, 0.537, 23.349], [5.932, 8.531, 17.759], [5.02, 4.748, 22.492], [4.648, 5.56, 17.251], [4.083, 2.356, 23.502], [8.641, 0.395, 23.501], [8.604, 0.409, 19.741], [2.095, 8.792, 15.323], [6.765, 3.73, 24.246], [5.99, 9.497, 22.369], [9.932, 8.948, 15.967], [9.72, 6.008, 23.465], [7.167, 6.72, 25.277], [5.892, 5.594, 24.325], [10.03, 5.776, 19.352], [9.835, 9.149, 23.21], [1.459, 2.53, 23.212], [1.935, 7.625, 25.166], [6.733, 1.064, 23.354], [2.948, 7.002, 21.654], [0.581, 5.9, 24.926], [1.678, 5.789, 23.227], [9.194, 2.383, 19.874], [5.914, 6.34, 21.353], [2.525, 3.989, 21.484], [1.847, 4.005, 25.235], [3.549, 3.905, 19.746], [1.104, 6.462, 14.334], [6.192, 9.467, 16.107], [7.47, 3.581, 19.908], [6.32, 6.725, 16.912], [8.674, 4.217, 23.467], [-0.087, 3.895, 16.639], [0.57, 2.49, 21.176], [1.133, 6.686, 17.064], [0.99, 5.781, 21.309], [2.978, 4.15, 23.526], [0.466, 2.362, 24.906], [7.511, 7.863, 21.558], [8.337, 7.517, 23.872], [9.85, 0.397, 25.194], [0.651, 9.44, 21.32], [9.822, 9.304, 19.77], [7.352, 0.0, 21.127], [7.334, 9.31, 23.87], [3.706, -0.098, 20.122], [9.871, 4.188, 25.247], [2.103, 5.901, 19.62], [5.351, 7.365, 23.088], [7.703, 3.346, 21.834], [4.93, 8.562, 20.624], [3.896, 5.741, 24.587], [4.262, 9.498, 23.774], [6.021, 5.357, 13.382], [4.65, 0.521, 21.734], [0.946, 4.911, 18.236], [2.074, 0.719, 21.336], [7.91, 4.153, 17.804], [0.642, 9.247, 24.8], [5.244, 1.517, 16.448], [7.652, -0.079, 14.07], [3.594, 6.468, 15.662], [8.365, 5.231, 15.23], [6.06, 2.437, 13.536], [1.134, 2.671, 13.191], [1.975, 7.141, 15.581], [1.282, 0.021, 17.226], [8.192, 2.491, 15.6], [5.274, 3.581, 18.105], [3.39, 7.372, 19.839], [4.134, 7.53, 18.102], [5.546, 3.045, 20.529], [3.676, 1.82, 19.079], [10.269, 4.181, 21.805], [5.013, 3.814, 14.032], [3.147, 9.364, 12.573], [10.332, 0.019, 16.381], [7.43, 5.63, 20.119], [10.527, 1.071, 14.94], [6.634, 6.169, 15.033], [8.693, 3.915, 16.288], [4.696, 5.646, 19.765], [5.32, 1.766, 18.078], [1.3, 3.299, 19.441], [7.317, 1.269, 12.834], [2.971, 4.506, 17.799], [7.602, 8.535, 18.811]]}, "run_times": ["melt and quench of 2 cells with the learned potential PET-MAD, 64 runs (172 atoms): 3,094 to 6,171 s each on 4 vCPUs (AMD EPYC, Intel Xeon).", "r²SCAN relaxation, 128 runs (172 atoms): 133 to 1,219 s each on 16 vCPUs (AMD EPYC, Intel Xeon).", "HSE06 single point, 4 runs (172 atoms): 680 to 1,584 s each on 16 vCPUs (AMD EPYC, Intel Xeon)."]}